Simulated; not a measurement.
{"formula": "Zn2Pt3O8", "space_group": "C2/m", "property": "relaxed structure and formation energy", "method": {"name": "r²SCAN", "program": "our DFT code", "known_error": "On oxides and halides in our tests, it missed measured formation enthalpies by 0.07 eV per atom and volumes by 1% on average. Its competing phases and elements may have used any of our builds. Put on one zero, their energies agreed within 0.13 meV per atom in nine of ten, but about one magnetic run in fifty ended in another state."}, "notes": ["A learned potential took the relaxation's first steps, and DFT finished it. No distortion of lower symmetry was looked for, except any that an order of spins or orbitals brings, so the crystal may be unstable against one.", "The values with spin–orbit coupling rest on a further run, with no atom moved. All the others leave it out. In our tests on six compounds, our DFT code and VASP differed by 0.01 eV per atom on average in the coupling's effect on the formation energy.", "The hull is built from a list of measured and predicted phases of these elements, in the same method. Most of those were relaxed by a learned potential and then loosely by DFT, which in a few left the potential's cell as it was.", "In our tests the cohesive energies of 22 transition metals missed by 0.4 eV per atom on average, and a compound carries its elements' errors in proportion.", "A label such as Pt1 counts that element's sites, in the structure's order.", "The formation energy is relative to hcp Zn, fcc Pt and O₂ molecules.", "Our list of phases has no other structure of this formula, so none was compared.", "The gap of an oxide of Zn, Cd, In or tetravalent Sn in r²SCAN is often half the real one."], "caution": "Some of these results are doubtful; see the notes after them.", "structure": {"cell": {"a": 9.559, "b": 6.022, "c": 5.319, "beta": 100.87}, "sites": [["Zn", "4i", 0.3056, 0, 0.9224], ["Pt", "2a", 0, 0, 0], ["Pt", "4h", 0, 0.2509, 0.5], ["O", "4i", 0.1049, 0, 0.3643], ["O", "4i", 0.3935, 0, 0.6225], ["O", "8j", 0.1224, 0.2273, 0.8569]], "relaxed_in": "r²SCAN", "before_relaxation": {"source": "a calculated one from the Alexandria database", "space_group": "C2/m", "cell": {"a": 9.756, "b": 6.118, "c": 5.389, "beta": 101.51}, "sites": [["Zn", "4i", 0.3063, 0, 0.9183], ["Pt", "2a", 0, 0, 0], ["Pt", "4h", 0, 0.2507, 0.5], ["O", "4i", 0.1038, 0, 0.3674], ["O", "4i", 0.393, 0, 0.6168], ["O", "8j", 0.1223, 0.2258, 0.8592]]}}, "values": {"formation_energy_eV_per_atom": -0.912, "energy_above_hull_meV_per_atom": 40, "cohesive_energy_eV_per_atom": 4.2, "band_gap_eV": 1.5, "gap_is_direct": false, "least_direct_gap_eV": 1.65, "density_g_per_cm3": 9.32, "volume_Å3_per_atom": 11.56, "magnetic_order": "none", "formation_energy_with_spin_orbit_eV_per_atom": -0.932, "band_gap_with_spin_orbit_eV": 1.56, "least_direct_gap_with_spin_orbit_eV": 1.69, "dimensions_of_bonding": 3, "is_polar": false, "nearest_neighbours_Å": {"Zn–O": 1.94, "Pt–O": 1.99}, "neighbours": {"Zn": "5 O (1 at 1.94, 2 at 2.06 and 2 at 2.20 Å) [distorted ZnO₅ square pyramid]", "Pt1": "6 O (2 at 2.01 and 4 at 2.04 Å) [PtO₆ octahedron, angles 82 to 98°]", "Pt2": "6 O (2 at 1.99, 2 at 2.02 and 2 at 2.04 Å) [PtO₆ octahedron, angles 81 to 97°]", "O1": "3 Pt (1 at 2.01 and 2 at 2.02 Å)", "O2": "1 Zn at 1.94 Å and 2 Pt at 1.99 Å", "O3": "2 Pt at 2.04 Å and 2 Zn at 2.06 and 2.20 Å"}, "shortest_distances_of_other_pairs_Å": {"Pt–Pt": 3.0, "Zn–Pt": 3.03, "Zn–Zn": 3.35}, "lowest_mixture_of_other_formulas": [{"formula": "Zn2PtO4", "space_group": "P4_322", "share_of_atoms": 0.538, "formation_energy_eV_per_atom": -1.233, "structure_is_by_analogy": true}, {"formula": "PtO2", "space_group": "Pnnm", "share_of_atoms": 0.462, "formation_energy_eV_per_atom": -0.625, "structure_is_from": "the Materials Project"}], "energy_above_that_mixture_meV_per_atom": 40}, "notes_on_the_results": {"notes": ["In a separate calculation of its elastic constants at 0 K, a strain lowered the structure's energy, so it came out mechanically unstable. These values are for it undistorted.", "Through its 5 O, Zn shares edges with 2 Zn and 1 Pt, and corners with 8 Pt. Through its 6 O, Pt1 shares edges with 2 Zn and 4 Pt, and corners with 4 Zn. Through its 6 O, Pt2 shares edges with 4 Pt, and corners with 6 Zn.", "The relaxed crystal is itself among the listed phases, one from Alexandria.", "No moments survive from a start with parallel spins.", "The band gap is indirect, from the zone-boundary point k = (1, 0, 0) to a point near k = (0.64, 0, −0.41). The least direct gap lies at a point near k = (0.75, 0, −0.47). Here k is in the reciprocal axes of the conventional cell."]}, "run_times": {"relaxation_and_ground_state": ["The learned potential PET-MAD, first guess at the structure, which DFT may not use (13 atoms): 16 s on 4 vCPUs (AMD EPYC).", "Our DFT code, r²SCAN single point, 3 runs (13 atoms): from 6 s (48 k-points) to 15 s (288 k-points) on 4 vCPUs (AMD EPYC), summing to 35 s.", "Our DFT code, r²SCAN relaxation (13 atoms, 64 k-points, 5 steps): 15 s on 4 vCPUs (AMD EPYC).", "Our DFT code, r²SCAN single point with band energies (13 atoms, 64 k-points, bands at 115 k-points): 8 s on 16 vCPUs (AMD EPYC).", "Our DFT code, r²SCAN single point with band energies, 2 runs (13 atoms, 64 k-points): 9 s (bands at 22 k-points) and 9 s (bands at 15 k-points) on 4 vCPUs (AMD EPYC).", "Our DFT code, r²SCAN+SOC single point with band energies (13 atoms, 48 k-points, bands at 13 k-points): 7 s on 16 vCPUs (AMD EPYC).", "Together these used 9.6 vCPU-minutes."]}}